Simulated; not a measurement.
{"formula": "RbCdRhF6", "space_group": "Imma", "property": "orbital make-up of the electronic states", "method": {"name": "r²SCAN, with Löwdin's projections of the states", "program": "our DFT code", "known_error": "In our tests on 61 crystals, our DFT code and VASP agreed within 0.05 eV on a centre and 1 point on a share nine times in ten, but another choice of orbitals often changes a share by 10 to 60% of itself, and typically moves a centre by 0.1 eV, or by 0.3 for an early metal's d and 0.7 for a metal's p."}, "notes": ["Our DFT code projects the states on free atoms' orbitals, made orthogonal by Löwdin's method, and our own script averages over energy, so counts and shares are approximate.", "A shell's centre is the mean energy of the middle 80% of its filled states, over all its element's atoms, and its marks are the means around their 10% and 90% points. Its count includes its share of the bonds, so a formally empty shell has one too.", "What a shell has below the lowest energy that is counted, as in the 2s bands of N, O and F, is left out, so its count can be short.", "In our tests against measurement (in arXiv:1505.05245 and arXiv:2007.11150), r²SCAN put the d states of Zn and Cd 1.6 to 3.2 eV too high.", "Energies are from the valence-band top, and states are counted down to −12 eV, or −17 for Rb 4p and Cd 4d. A shell may have gaps between its marks, so its centre is a mean and needn't be a level. Weight in a distant band can pull a mark far out, and the centre too.", "The shares of the highest filled and the lowest empty state are means over any states that are degenerate with them. Those within 0.3 eV can differ, since a flatter band nearby can outweigh that state.", "The rest of the states lies in shells that aren't named, such as most elements' outer s, or in no orbital, as between the atoms. Most metals' empty p shells aren't projected on, so their neighbours' counts and shares take in part of that weight.", "These states are calculated without spin–orbit coupling, which would split Rb 4p.", "The remaining notes are on the crystal's structure and ground state.", "In our tests on compounds of Rh, Ir, Pd, Pt or Au with oxygen or a halogen, the gap in r²SCAN was typically 30 to 50% narrower than HSE06's, which may itself be too wide."], "values": {"filled_shells": {"Rb 4p": {"electrons_per_atom": 6.0, "centre_eV": -9.67, "lower_mark_eV": -9.7, "upper_mark_eV": -9.6}, "Cd 4d": {"electrons_per_atom": 9.9, "centre_eV": -6.59, "lower_mark_eV": -7.4, "upper_mark_eV": -3.9}, "Rh 4d": {"electrons_per_atom": 7.0, "centre_eV": -1.94, "lower_mark_eV": -6.3, "upper_mark_eV": -0.1}, "F 2p": {"electrons_per_atom": 5.7, "centre_eV": -4.13, "lower_mark_eV": -6.4, "upper_mark_eV": -2.3}}, "shares_within_0.3_eV_of_the_valence_band_top_percent": {"Rh 4d": 72, "F 2p": 26, "the rest": 2}, "shares_within_0.3_eV_of_the_conduction_band_bottom_percent": {"Rh 4d": 72, "F 2p": 20, "the rest": 8}, "shares_of_the_highest_filled_state_percent": {"Rh 4d": 73, "F 2p": 26, "the rest": 2}, "shares_of_the_lowest_empty_state_percent": {"Rh 4d": 73, "F 2p": 18, "the rest": 8}}, "structure": {"cell": {"a": 7.555, "b": 7.605, "c": 10.693}, "sites": [["Rb", "4e", 0, 0.25, 0.621], ["Cd", "4a", 0, 0, 0], ["Rh", "4c", 0.25, 0.25, 0.25], ["F", "4e", 0, 0.25, 0.3061], ["F", "4e", 0, 0.25, 0.9005], ["F", "16j", 0.2296, 0.0624, 0.1235]], "relaxed_in": "r²SCAN", "starting_structure": "a calculated one from the Alexandria database"}, "ground_state": {"method": "r²SCAN", "program": "our DFT code", "energy_above_hull_meV_per_atom": 32, "magnetic_order": "none"}, "notes_on_the_results": {"notes": ["The highest energy at which Rb 4p holds most of the states is −9.58 eV, and the next band begins 1.70 eV above that."]}, "run_times": {"this_property": ["Our DFT code, r²SCAN single point with density of states (18 atoms, 5×5×5 k-mesh, 11×11×11 k-mesh for the density of states): 61 s on 16 vCPUs (Intel Xeon)."]}}